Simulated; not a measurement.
{"formula": "Y3Zn2Si4", "space_group": "C2/m", "property": "electric field gradients and quadrupole couplings", "method": {"name": "r²SCAN", "program": "dft", "known_error": "In our tests on 74 crystals, 83 quadrupole couplings of various elements lay typically 10% from the measured ones, and within 25% four times in five, though small ones can be far off."}, "notes": ["The gradients are for atoms at rest. Vzz is the tensor's principal value of largest size. A coupling is the size of eQVzz/h, for the isotope's tabulated quadrupole moment Q (Stone, IAEA, INDC(NDS)-0833, 2021). A site's number counts its element's sites in the structure's order."], "caution": "Some of these results are doubtful; see the notes after them.", "structure": {"cell": {"a": 10.704, "b": 4.067, "c": 8.05, "beta": 100.4}, "sites": [["Y", "2a", 0, 0, 0], ["Y", "4i", 0.3341, 0, 0.3295], ["Zn", "4i", 0.3904, 0, 0.7211], ["Si", "4i", 0.0592, 0, 0.3915], ["Si", "4i", 0.2803, 0, 0.9458]], "relaxed_in": "r²SCAN", "starting_structure": "a calculated one from the Alexandria database"}, "values": {"sites": {"Y1": {"Vzz_1e21_V_per_m2": 1.46, "asymmetry": 0.06}, "Y2": {"Vzz_1e21_V_per_m2": -1.72, "asymmetry": 0.64}, "Zn": {"Vzz_1e21_V_per_m2": 1.36, "asymmetry": 0.64, "Vzz_axis": "at 89° to its shortest bond (to Si)", "isotope": "67Zn", "quadrupole_coupling_size_MHz": 4.02, "highest_NQR_line_MHz": 1.13}, "Si1": {"Vzz_1e21_V_per_m2": 1.37, "asymmetry": 0.22}, "Si2": {"Vzz_1e21_V_per_m2": 2.48, "asymmetry": 0.32}}}, "ground_state": {"method": "r²SCAN", "program": "dft", "energy_above_hull_meV_per_atom": 0, "magnetic_order": "none"}, "notes_on_the_results": {"notes": ["At Y1, Y2, Si1 and Si2, a coarser mesh of k-points may change the gradient by up to a quarter, or by 0.04 × 10²¹ V/m² where it is small."]}, "run_times": {"this_property": ["r²SCAN single point with electric field gradients, 2 runs (9 atoms): 28 s (1,296 k-points) and 45 s (2,400 k-points) on 16 vCPUs (Intel Xeon)."]}}